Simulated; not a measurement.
{"formula": "ZnBeSe2", "space_group": "Cm", "property": "orbital make-up of the electronic states", "method": {"name": "r²SCAN, with Löwdin's projections of the states", "program": "our DFT code", "known_error": "In our tests on 61 crystals, our DFT code and VASP agreed within 0.05 eV on a centre and 1 point on a share nine times in ten, but another choice of orbitals often changes a share by 10 to 60% of itself, and typically moves a centre by 0.1 eV, or by 0.3 for an early metal's d and 0.7 for a metal's p."}, "notes": ["Our DFT code projects the states on free atoms' orbitals, made orthogonal by Löwdin's method, and our own script averages over energy, so counts and shares are approximate.", "A shell's centre is the mean energy of the middle 80% of its filled states, over all its element's atoms, and its marks are the means around their 10% and 90% points. Its count includes its share of the bonds, so a formally empty shell has one too.", "In our tests against measurement (in arXiv:1505.05245 and arXiv:2007.11150), r²SCAN put the d states of Zn and Cd 1.6 to 3.2 eV too high.", "Energies are from the valence-band top, and states are counted down to −17 eV. A shell may have gaps between its marks, so its centre is a mean and needn't be a level. Weight in a distant band can pull a mark far out, and the centre too.", "The shares of the highest filled and the lowest empty state are means over any states that are degenerate with them. Those within 0.3 eV can differ, since a flatter band nearby can outweigh that state.", "These states are calculated without spin–orbit coupling, which would split Se 4p.", "The remaining notes are on the crystal's structure and ground state.", "The gap in r²SCAN is typically 20 to 30% too narrow, by our tests."], "caution": "Some of these results are doubtful; see the notes after them.", "values": {"filled_shells": {"Zn 3d": {"electrons_per_atom": 10.0, "centre_eV": -6.48, "lower_mark_eV": -6.7, "upper_mark_eV": -5.9}, "Se 4p": {"electrons_per_atom": 4.8, "centre_eV": -2.72, "lower_mark_eV": -5.3, "upper_mark_eV": -0.9}}, "shares_within_0.3_eV_of_the_valence_band_top_percent": {"Se 4p": 92, "Zn 3d": 4, "the rest": 4}, "shares_within_0.3_eV_of_the_conduction_band_bottom_percent": {"Se 4p": 4, "the rest": 96}, "shares_of_the_highest_filled_state_percent": {"Se 4p": 93, "Zn 3d": 5, "the rest": 2}, "shares_of_the_lowest_empty_state_percent": {"Se 4p": 5, "the rest": 95}}, "structure": {"cell": {"a": 12.651, "b": 3.815, "c": 6.663, "beta": 99.62}, "sites": [["Zn", "2a", 0, 0, 0], ["Zn", "2a", 0.244, 0, 0.7361], ["Be", "2a", 0.4933, 0, 0.4861], ["Be", "2a", 0.7489, 0, 0.2486], ["Se", "2a", 0.1955, 0, 0.0757], ["Se", "2a", 0.4391, 0, 0.7872], ["Se", "2a", 0.6731, 0, 0.5305], ["Se", "2a", 0.9292, 0, 0.3205]], "relaxed_in": "r²SCAN", "starting_structure": "a calculated one from the Alexandria database"}, "ground_state": {"method": "r²SCAN", "program": "our DFT code", "energy_above_hull_meV_per_atom": 19, "magnetic_order": "none"}, "notes_on_the_results": {"notes": ["The rest of the states lies in shells that aren't named, such as most elements' outer s, or in no orbital, as between the atoms. At the conduction-band bottom it is so large that the named shells are a poor description. Most metals' empty p shells aren't projected on, so their neighbours' counts and shares take in part of that weight."]}, "run_times": {"this_property": ["Our DFT code, r²SCAN single point with density of states (8 atoms, 196 k-points, 2,025-point k-mesh for the density of states): 40 s on 16 vCPUs (AMD EPYC)."]}}